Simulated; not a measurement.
{"formula": "C12H10Br3N2Sb", "space_group": "P-1", "property": "effective masses", "method": {"name": "r²SCAN+rVV10 without spin–orbit coupling or phonons, as the bare bands' conductivity masses, averaged over each edge's carriers at 300 K", "program": "The DFT code and BoltzTraP2 26.3.1"}, "notes": ["A carrier's mass is the harmonic mean over directions.", "The distance to the next band is the least at one k-point, among the states within 0.1 eV of the edge.", "A density-of-states mass gives the effective density of states at 300 K, and can lie under the conductivity mass where a band isn't parabolic.", "Spin–orbit coupling on its heavy atoms can change the masses markedly.", "Coordinates of k are in the reciprocal axes of the conventional cell.", "The remaining notes are on the crystal's structure and ground state.", "The gap in r²SCAN+rVV10 is typically 20 to 30% too narrow, by our tests."], "caution": "Some of these results are doubtful; see the notes after them.", "structure": {"cell": {"a": 9.009, "b": 9.096, "c": 9.814, "alpha": 67.01, "beta": 80.75, "gamma": 76.36}, "sites": [["N", "2i", 0.13, 0.0819, 0.2173], ["N", "2i", 0.2356, 0.2642, 0.735], ["H", "2i", 0.0357, 0.7435, 0.732], ["H", "2i", 0.091, 0.3612, 0.8775], ["H", "2i", 0.1455, 0.4262, 0.2586], ["H", "2i", 0.2675, 0.5275, 0.8865], ["H", "2i", 0.3095, 0.9191, 0.1651], ["H", "2i", 0.3295, 0.4975, 0.3166], ["H", "2i", 0.3941, 0.1797, 0.5927], ["H", "2i", 0.4122, 0.667, 0.4061], ["H", "2i", 0.4275, 0.6829, 0.8514], ["H", "2i", 0.5077, 0.0777, 0.1473], ["C", "2i", 0.0856, 0.2219, 0.2412], ["C", "2i", 0.1881, 0.3154, 0.2363], ["C", "2i", 0.202, 0.3605, 0.8147], ["C", "2i", 0.2792, 0.0324, 0.1844], ["C", "2i", 0.3015, 0.4526, 0.8195], ["C", "2i", 0.3446, 0.265, 0.2039], ["C", "2i", 0.3713, 0.2579, 0.6566], ["C", "2i", 0.3882, 0.1209, 0.1749], ["C", "2i", 0.4395, 0.4671, 0.2602], ["C", "2i", 0.4454, 0.4448, 0.7401], ["C", "2i", 0.4612, 0.3529, 0.2001], ["C", "2i", 0.4783, 0.3442, 0.6572], ["Sb", "2i", 0.0495, 0.0812, 0.7701], ["Br", "2i", 0.0943, 0.682, 0.4459], ["Br", "2i", 0.1817, 0.7729, 0.0213], ["Br", "2i", 0.2364, 0.9584, 0.5936]], "relaxed_in": "r²SCAN+rVV10", "starting_structure": "a measured one from the Crystallography Open Database"}, "values": {"electron_mass_mₑ": 4.4, "electron_masses_by_direction_mₑ": {"at 10° from b": 2.7, "at 14° from the normal to the bc plane": 4.6, "at 5° from the normal to the ab plane": 12}, "electron_density_of_states_mass_mₑ": 4.0, "effective_density_of_conduction_states_at_300_K_per_cm3": 2e+20, "conduction_bottom_at": "zone-boundary point k = (0, 0, 0.5)", "distance_to_the_next_conduction_band_eV": 0.11, "hole_mass_mₑ": 7.6, "hole_masses_by_direction_mₑ": {"at 3° from b": 4.0, "at 9° from the normal to the ab plane": 8.4, "at 13° from the normal to the bc plane": 39}, "hole_density_of_states_mass_mₑ": 6.4, "effective_density_of_valence_states_at_300_K_per_cm3": 4e+20, "valence_top_at": "zone-boundary point k = (0, 0.5, 0.5)", "distance_to_the_next_valence_band_eV": 0.23}, "ground_state": {"method": "r²SCAN+rVV10", "program": "dft", "energy_above_hull_meV_per_atom": 221, "magnetic_order": "none"}, "notes_on_the_results": {"on_the_method": {"known_error": "We have no test on bands as narrow as its electrons' and holes', whose masses depend strongly on the functional, and whose real carriers often hop as small polarons."}}, "run_times": {"this_property": ["r²SCAN+rVV10 single point with band energies, 4 runs (56 atoms, 18 k-points): from 27 s (bands at 42 k-points) to 80 s (bands at 296 k-points) on 16 vCPUs (AMD EPYC), summing to 3.9 min.", "BoltzTraP2, band interpolation and Boltzmann transport (56 atoms, 4 bands, 298 irreducible k-points): 2 s on 4 vCPUs (AMD EPYC).", "Together these used 63 vCPU-minutes."]}}